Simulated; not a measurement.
{"formula": "CuSnF6", "space_group": "P-1", "property": "magnetic ground state among collinear orders", "method": {"name": "r²SCAN", "program": "dft", "known_error": "On insulators without a U in our tests, it told rightly whether a magnet has a net moment or is an antiferromagnet in 124 of 135, missed measured ordered moments by 0.4 μB on average, and gave an order to 9 of 22 that really have none."}, "notes": ["The moments are spins alone, and a site's is that within a sphere whose radius is about 0.4 of its atom's shortest bond.", "A label such as F1 counts that element's sites, in the structure's order.", "The values with spin–orbit coupling rest on a further run, with no atom moved and the spins started along c. All the others leave it out."], "caution": "Some of these results are doubtful; see the notes after them.", "values": {"magnetic_order": "antiferromagnetic", "kind_of_order_is_decided_in_this_method": true, "net_moment_μB_per_formula_unit": 0.0, "site_moments_μB": {"Cu": [0.8, -0.8], "F1": [0.04, -0.04], "F2": [0.04, -0.04]}, "with_spin_orbit": {"sizes_of_spin_moments_μB": {"Cu": 0.8}}, "without_it_on_the_same_k_points": {"sizes_of_spin_moments_μB": {"Cu": 0.8}}, "list_of_orders": [{"order": "the ground state's order (spins opposed in none of the Cu–Cu pairs at 5.02 Å, all at 5.08 Å and all at 5.40 Å)", "energy_meV_per_magnetic_atom": -0.5}, {"order": "spins opposed in all of the Cu–Cu pairs at 5.02 Å, none at 5.08 Å and all at 5.40 Å", "energy_meV_per_magnetic_atom": -0.4}, {"order": "spins opposed in all of the Cu–Cu pairs at 5.02 Å, all at 5.08 Å and all at 5.40 Å", "energy_meV_per_magnetic_atom": -0.3}, {"order": "parallel spins", "energy_meV_per_magnetic_atom": 0}]}, "structure": {"cell": {"a": 5.023, "b": 5.081, "c": 5.404, "alpha": 63.18, "beta": 89.67, "gamma": 62.08}, "sites": [["Cu", "1a", 0, 0, 0], ["Sn", "1f", 0.5, 0, 0.5], ["F", "2i", 0.1212, 0.1247, 0.2484], ["F", "2i", 0.2434, 0.1371, 0.7518], ["F", "2i", 0.4057, 0.4703, 0.2645]], "relaxed_in": "r²SCAN", "starting_structure": "a measured one from the Crystallography Open Database"}, "ground_state": {"method": "r²SCAN", "program": "dft", "energy_above_hull_meV_per_atom": 0}, "notes_on_the_results": {"notes": ["By their coarse meshes of k-points, the list's energies can be several meV off.", "The lowest orders that were compared lie within 1 meV per magnetic atom of each other, so in this method the crystal would order only below about 10 K, if at all, unless other pairs of spins couple more strongly.", "Spins are parallel out to 5.02 Å, and opposed in all of the Cu–Cu pairs at 5.08 Å and in all at 5.21 Å. The spins form alternating (011) layers, 4.2 Å apart.", "This is the lowest state found from nine collinear starts. The list's distances and energies, per Cu, are from rougher runs with fewer k-points, on the structure relaxed from parallel spins. With the full k-points, and relaxed only where that promised a gain, this state lies 0.5 meV per Cu below parallel spins. The list leaves out further states, from +0.1 up.", "Without a U, the gap in r²SCAN of a compound with moments on an open d shell can be several times too narrow."]}}